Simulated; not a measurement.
{"formula": "Ga2Si2O7", "space_group": "P2_1/c", "property": "surface energy and band edges", "of": {"face": "(0 0 1)", "termination": "half a plane of O, with GaO at 0.81 Å beneath it as cut"}, "method": {"name": "r²SCAN on a slab, with HSE06 for the band edges that are marked so", "program": "dft", "known_error": "In our tests on ten faces, ionisation energies were on average 0.4 eV off in HSE06 and 0.8 in r²SCAN, and up to 1.1 and 1.7 too low (MgO), and seven faces' affinities 0.3 and 0.4 eV off on average, and up to 0.9 and 1.2; the surface energy is untested."}, "notes": ["The band edges are the crystal's own, and leave out the face's states in the gap.", "The cut leaves half of one plane on each side, and a face that ends in a whole plane can have very different values.", "The cut breaks 9.0 Ga–O (1.99 to 2.05 Å) and 2.2 Si–O (1.61 Å) bonds per nm², for the two new faces together.", "The slab is bare and stoichiometric. A learned potential (PET-OMat) chose its cut and starting positions, from which r²SCAN relaxed it, with its middle held. A reconstruction may have been missed.", "The remaining notes are on the crystal's structure and ground state.", "The gap in r²SCAN is typically 20 to 30% too narrow, by our tests."], "caution": "Some of these results are doubtful; see the notes after them.", "values": {"surface_energy_J_per_m2": 0.98, "ionisation_energy_eV": 9.24, "electron_affinity_eV": 4.63, "ionisation_energy_hse06_eV": 10.12, "electron_affinity_hse06_eV": 4.29, "gap_at_face_eV": 3.3, "filled_surface_states_above_valence_top_eV": 1.32, "tensile_surface_stress_averaged_over_directions_N_per_m": 1.2, "outer_atoms_move_out_from_slab_middle_A": {"O": {"least": -0.16, "greatest": 0.6}}}, "structure": {"cell": {"a": 4.74, "b": 9.414, "c": 5.525, "beta": 102.31}, "sites": [["Ga", "4e", 0.3486, 0.1823, 0.6462], ["Si", "4e", 0.152, 0.6014, 0.3321], ["O", "2a", 0, 0, 0], ["O", "4e", 0.1029, 0.2091, 0.3102], ["O", "4e", 0.2991, 0.5085, 0.1506], ["O", "4e", 0.4044, 0.7018, 0.502]], "relaxed_in": "r²SCAN", "starting_structure": "a calculated one from the Alexandria database", "slab": {"atoms": 132, "thickness_A": 16.2, "surface_cell": {"a": 9.41, "b": 9.48, "gamma": 90.0}}}, "ground_state": {"method": "r²SCAN", "program": "dft", "energy_above_hull_meV_per_atom": 32, "magnetic_order": "none"}, "notes_on_the_results": {"notes": ["Relaxing forms new Si–O bonds of 1.78 Å in place of severed ones.", "It moves O atoms by up to 1.5 Å, so the values are of a face that has rearranged, and may no longer end as it was cut.", "The face's states suggest that broken Si–O bonds are left dangling, and a face that rebonds can have a far lower energy and other band edges.", "The remaining notes are on the crystal's structure and ground state.", "Learned potentials relaxed some other structures of this formula and put them higher, and DFT didn't calculate them, so one may still be lower."]}, "run_times": {"this_property": ["The learned potential PET-OMat, first guess at the structure, which DFT may not use (22 atoms): 10 s on 4 vCPUs (Intel Xeon).", "The learned potential PET-OMat, screening and relaxations of candidate slabs, 4 runs: from 2.1 min (at most 128 atoms, 1 face) to 8.7 min (at most 128 atoms, 13 faces) on 16 vCPUs, summing to 24 min.", "r²SCAN relaxation in a fixed cell, 6 runs (cell with vacuum): from 19 s (66 atoms, 6 k-points, 7 steps) to 87 s (132 atoms, 4 k-points, 6 steps) on 16 vCPUs, summing to 4.7 min.", "r²SCAN single point, 5 runs: from 12 s (22 atoms, 72 k-points) to 63 s (44 atoms, 45 k-points) on 4 vCPUs, summing to 2.9 min.", "r²SCAN single point, 7 runs (cell with vacuum): from 17 s (66 atoms, 6 k-points) to 53 s (132 atoms, 9 k-points) on 16 vCPUs (AMD EPYC), summing to 3.6 min.", "r²SCAN single point with band energies, 3 runs (cell with vacuum): from 76 s (110 atoms, 12 k-points, bands at 18 k-points) to 2.0 min (132 atoms, 9 k-points, bands at 14 k-points) on 16 vCPUs (AMD EPYC), summing to 4.6 min.", "r²SCAN single point with band energies, 2 runs (22 atoms, bands at 1 k-point): 11 s (24 k-points) and 12 s (40 k-points) on 4 vCPUs (AMD EPYC).", "HSE06 single point with band energies (22 atoms, 24 k-points, bands at 3 k-points): 34 s on 16 vCPUs (AMD EPYC).", "HSE06 single point, 2 runs (cell with vacuum): 3.2 min (44 atoms, 9 k-points) and 22 min (66 atoms, 6 k-points) on 16 vCPUs (AMD EPYC).", "HSE06 single point (88 atoms, 4 k-points, cell with vacuum): 26 min on 32 vCPUs (AMD EPYC).", "Together these used 31 vCPU-hours.", "These runs were for 3 cuts of its faces together."]}}